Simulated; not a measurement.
{"material": "Pd₃B on AlGaN₂(10-10)", "family": "contacts to nitride semiconductors", "design": {"semiconductor": "AlGaN2", "face": "(10-10)", "contact": "Pd3B"}, "name": "Pd₃B on AlGaN₂(10-10)", "semiconductor": "AlGaN2", "semiconductor_face": "(10-10)", "contact": "Pd3B", "contact_structure": "relaxed from COD 1511295", "contact_space_group": "Pnma", "spin": "none, so any magnetic order is left out", "terminating_element": null, "segregated_element": null, "method": "Periodic cells of alternating semiconductor and contact, each with two interfaces and its own orientation of the contact, which takes the strain. The learned potential PET-MAD chose each cell's endings and arrangement. Our DFT code then relaxed all but the semiconductor's middle in r²SCAN (PAW, 480 eV). A barrier joins r²SCAN's Fermi level to the bulk's HSE06 band edges through the electrostatic potential in that middle, with spin–orbit coupling in the valence edge. It is the named face's, and the interface energy is the mean of that face's and the opposite one's. The interface energy is against the bulk semiconductor and the strained contact, whose strain energy is the learned potential's, at the chemical potentials given, which are in the middle of any range that is left free, and against the pure element for any added atoms. That with no reservoir has each cell at the potentials that favour it least, of those that the two crystals allow with the difference between the two mixed elements held as given. A relaxation has settled once its forces are under 0.12 eV/Å and the next step promises under 0.03 eV, or once they are under 0.35 eV/Å and two steps have gained under 0.03 eV.", "check_against_measurements": {"summary": "This method failed its comparison with measurements on such contacts. Against published electron barriers of 13 contacts on GaN and AlN, it was 1.16 eV off (root mean square), though studies of n-type and p-type layers differ by more than that among themselves. Within one study, the difference between two contacts was 1.00 eV off, which is worse than the 0.42 eV of predicting none. AlGaN₂, BN, most compounds and interface energies are unchecked. That comparison came before the search was made to favour stoichiometric faces, and a rerun of most of its cases was still worse than predicting none. The calculated gaps of GaN and AlN are 3.15 and 5.61 eV, against a measured 3.43 (Liu et al., MRS Proceedings) and 6.02 (Physical Review B 82, 075208, 2010). So these values are this method's, and aren't known to be a real contact's.", "properties": {}}, "notes": ["with one cell, the barrier is that of the arrangement found, and another search could give a different one", "this face is nonpolar, but the ordered crystal's two sides differ, so the barrier is one side's, and is rough, as the potential's slope in the semiconductor's middle is followed in a straight line to the face", "every interface is clean and at 0 K; the search lets the outer 3 to 4 Å of each crystal mix, which for a reactive metal can take up most or all of the contact, as that may be only 11 Å thick", "the search is short and can miss the lowest arrangement, and the barriers have no image lowering or band bending", "the k-mesh is shifted to leave out the zone's centre, so states at a band's very edge aren't sampled; a negative barrier means that the Fermi level lies in the band, and its size is rough", "VASP supplied the band edges' small steps from the k-mesh to the true extrema, and the spin–orbit shift", "the two mixed elements' chemical potentials differ as the energies of formation of AlN and GaN do, or as nearly as the contact allows", "in choosing the cells, any more or less N than a stoichiometric face has was priced at whichever end of the semiconductor's range of chemical potentials favours it least", "AlGaN₂ is an ordered crystal, which stands for the alloy with equal parts"], "electron_barrier_eV": 2.19, "hole_barrier_eV": 1.99, "hse06_band_gap_eV": 4.18, "interface_energy_J_per_m2": 1.73, "interface_energy_with_no_reservoir_J_per_m2": 1.86, "values_are": "means over the cells", "cells_without_a_result": 0, "barrier_standard_error_eV": 0.27, "barrier_standard_error_is": "from the 0.27 eV by which such a contact's cells usually scatter", "chemical_potentials_against_the_elements_eV": {"Al": -2.6, "Ga": -0.65, "N": -0.65, "Pd": -0.18, "B": -0.55}, "cells": [{"contact_face": "(110)", "contact_strains_percent": [4.9, 0.4], "area_angstrom2": 48.1, "formula": "Al27B13Ga27N54Pd35", "electron_barrier_eV": 2.19, "hole_barrier_eV": 1.99, "interface_energy_J_per_m2": 1.73, "rough_electron_barrier_at_the_opposite_face_eV": 1.49, "k_mesh": [6, 4, 1], "largest_force_eV_per_angstrom": 0.082, "relaxation_settled": true, "thickest_mixed_layer_angstrom": 0.0, "contact_atoms": 48, "contact_atoms_over_3.6_angstrom_from_the_semiconductors": 31, "structure_from_the_learned_potential": {"lattice_angstrom": [[0.0, 5.098, 0.0], [-9.436, 0.0, 0.0], [-3.981, 2.311, 37.759]], "species": ["B", "Pd", "Pd", "Pd", "Pd", "B", "Pd", "B", "Pd", "Pd", "Pd", "Pd", "Pd", "Pd", "B", "B", "N", "Al", "N", "Al", "Al", "N", "Ga", "N", "Ga", "N", "N", "Ga", "N", "Al", "N", "Al", "N", "Al", "N", "N", "N", "Ga", "Ga", "Ga", "Al", "N", "Al", "N", "Al", "N", "Ga", "N", "Ga", "N", "Ga", "N", "Al", "N", "Al", "N", "Al", "N", "Ga", "N", "Ga", "N", "Ga", "N", "Al", "N", "Al", "N", "Al", "N", "Ga", "N", "Ga", "N", "Ga", "N", "Al", "N", "Al", "N", "Al", "N", "Ga", "N", "Ga", "N", "Ga", "N", "Al", "N", "Al", "N", "Al", "N", "Ga", "N", "Ga", "N", "Ga", "N", "Al", "Al", "Al", "N", "N", "N", "N", "Ga", "N", "N", "Ga", "Ga", "Al", "Al", "Al", "N", "N", "N", "N", "N", "Ga", "Ga", "N", "Ga", "B", "Pd", "Pd", "Pd", "Pd", "Pd", "B", "Pd", "B", "Pd", "Pd", "Pd", "Pd", "B", "Pd", "Pd", "B", "Pd", "Pd", "Pd", "Pd", "B", "Pd", "Pd", "B", "Pd", "Pd", "Pd", "Pd", "B", "Pd", "Pd"], "cartesian_positions_angstrom": [[-2.112, 2.739, -16.342], [-7.052, 3.328, -15.963], [-4.169, 3.163, -15.809], [-5.51, 0.65, -15.767], [-2.576, 0.715, -15.728], [-7.571, 0.392, -15.239], [-9.243, 1.793, -15.026], [-3.924, 4.738, -14.466], [-1.982, 3.533, -14.218], [-8.71, 4.383, -13.788], [-5.662, 3.942, -13.543], [-7.027, 1.485, -13.475], [-4.331, 1.353, -13.356], [-1.588, 0.991, -13.176], [-0.314, 2.665, -12.835], [-2.941, 2.653, -12.577], [-0.024, 3.168, -11.488], [-0.016, 5.117, -11.384], [-6.274, 3.24, -11.406], [-6.289, 5.121, -11.362], [-3.16, 0.064, -11.33], [-3.112, 3.253, -11.3], [-7.824, 2.542, -10.539], [-7.893, 0.586, -10.479], [-4.777, 2.559, -10.449], [-4.725, 0.602, -10.413], [-1.566, 0.569, -10.383], [-1.542, 2.516, -10.364], [-7.876, 3.2, -8.703], [-7.869, 5.096, -8.634], [-4.716, 3.21, -8.638], [-4.723, 5.1, -8.594], [-1.561, 3.205, -8.608], [-1.569, 5.09, -8.562], [-6.306, 0.58, -7.729], [-9.425, 0.576, -7.715], [-3.148, 0.578, -7.707], [-6.304, 2.548, -7.733], [-9.41, 2.537, -7.71], [-3.158, 2.539, -7.703], [-6.294, 0.009, -5.896], [-6.295, 3.211, -5.923], [-3.147, 0.007, -5.882], [-3.145, 3.213, -5.907], [-9.431, 0.007, -5.886], [-9.433, 3.212, -5.912], [-7.864, 2.55, -4.994], [-7.864, 0.584, -4.994], [-4.718, 2.55, -4.994], [-4.718, 0.584, -4.994], [-1.573, 2.55, -4.994], [-1.573, 0.584, -4.994], [-4.718, 0.012, -3.178], [-4.718, 3.217, -3.178], [-1.573, 0.012, -3.178], [-1.573, 3.217, -3.178], [-7.864, 0.012, -3.178], [-7.864, 3.217, -3.178], [-6.291, 2.55, -2.27], [-6.291, 0.584, -2.27], [-3.145, 2.55, -2.27], [-3.145, 0.584, -2.27], [-9.436, 2.55, -2.27], [-9.436, 0.584, -2.27], [-3.145, 0.012, -0.454], [-3.145, 3.217, -0.454], [-9.436, 0.012, -0.454], [-9.436, 3.217, -0.454], [-6.291, 0.012, -0.454], [-6.291, 3.217, -0.454], [-4.718, 2.55, 0.454], [-4.718, 0.584, 0.454], [-1.573, 2.55, 0.454], [-1.573, 0.584, 0.454], [-7.864, 2.55, 0.454], [-7.864, 0.584, 0.454], [-1.573, 0.012, 2.27], [-1.573, 3.217, 2.27], [-7.864, 0.012, 2.27], [-7.864, 3.217, 2.27], [-4.718, 0.012, 2.27], [-4.718, 3.217, 2.27], [-3.145, 2.55, 3.178], [-3.145, 0.584, 3.178], [-9.436, 2.55, 3.178], [-9.436, 0.584, 3.178], [-6.291, 2.55, 3.178], [-6.291, 0.584, 3.178], [-9.436, 0.012, 4.994], [-9.436, 3.217, 4.994], [-6.291, 0.012, 4.994], [-6.291, 3.217, 4.994], [-3.145, 0.012, 4.994], [-3.145, 3.217, 4.994], [-1.569, 2.553, 5.899], [-1.569, 0.59, 5.898], [-7.862, 2.551, 5.9], [-7.864, 0.588, 5.899], [-4.722, 2.553, 5.902], [-4.723, 0.588, 5.901], [-7.864, 5.108, 7.7], [-1.566, 5.115, 7.704], [-4.726, 5.114, 7.71], [-7.856, 3.218, 7.726], [-1.559, 3.219, 7.727], [-4.733, 3.218, 7.733], [-3.142, 0.594, 8.577], [-3.144, 2.546, 8.6], [-9.42, 0.592, 8.621], [-6.315, 0.585, 8.624], [-9.42, 2.552, 8.628], [-6.301, 2.547, 8.648], [-3.14, 5.14, 10.4], [-0.026, 5.123, 10.419], [-6.28, 5.111, 10.425], [-3.138, 3.261, 10.424], [-9.391, 3.245, 10.471], [-6.318, 3.227, 10.507], [-4.726, 0.671, 11.128], [-1.568, 0.659, 11.183], [-1.564, 2.569, 11.31], [-4.695, 2.568, 11.327], [-7.872, 0.62, 11.393], [-7.872, 2.654, 11.537], [-7.896, 0.13, 12.706], [-4.658, 0.428, 13.214], [-1.787, 0.527, 13.307], [-3.102, 3.122, 13.366], [-0.239, 3.125, 13.507], [-6.832, 3.747, 13.702], [-4.88, 2.281, 14.061], [-8.757, 0.6, 14.525], [-1.255, 1.866, 14.88], [-6.262, 1.406, 15.321], [-4.731, 3.88, 15.477], [-3.288, 1.31, 15.504], [-1.771, 3.984, 15.668], [-6.71, 4.469, 15.951], [-8.44, 3.168, 16.015], [-0.98, 1.339, 16.9], [-2.862, 5.058, 17.182], [-7.83, 0.444, 17.433], [-6.269, 3.095, 17.665], [-4.922, 0.559, 17.655], [-3.368, 3.036, 17.826], [-8.349, 2.49, 18.04], [-0.675, 3.875, 18.249], [-2.653, 0.652, 19.149], [-4.571, 1.967, 19.276], [-9.432, 1.408, 19.586], [-7.89, 3.816, 19.761], [-6.57, 1.275, 19.794], [-4.915, 4.016, 20.0], [-0.427, 4.495, 20.335], [-2.265, 3.226, 20.465], [-4.303, 1.413, 21.32]]}, "structure_relaxed_in_r2scan": {"lattice_angstrom": [[0.0, 5.098, 0.0], [-9.436, 0.0, 0.0], [-4.047, 2.262, 37.762]], "species": ["B", "Pd", "Pd", "Pd", "Pd", "B", "Pd", "B", "Pd", "Pd", "Pd", "Pd", "Pd", "Pd", "B", "B", "N", "Al", "N", "Al", "Al", "N", "Ga", "N", "Ga", "N", "N", "Ga", "N", "Al", "N", "Al", "N", "Al", "N", "N", "N", "Ga", "Ga", "Ga", "Al", "N", "Al", "N", "Al", "N", "Ga", "N", "Ga", "N", "Ga", "N", "Al", "N", "Al", "N", "Al", "N", "Ga", "N", "Ga", "N", "Ga", "N", "Al", "N", "Al", "N", "Al", "N", "Ga", "N", "Ga", "N", "Ga", "N", "Al", "N", "Al", "N", "Al", "N", "Ga", "N", "Ga", "N", "Ga", "N", "Al", "N", "Al", "N", "Al", "N", "Ga", "N", "Ga", "N", "Ga", "N", "Al", "Al", "Al", "N", "N", "N", "N", "Ga", "N", "N", "Ga", "Ga", "Al", "Al", "Al", "N", "N", "N", "N", "N", "Ga", "Ga", "N", "Ga", "B", "Pd", "Pd", "Pd", "Pd", "Pd", "B", "Pd", "B", "Pd", "Pd", "Pd", "Pd", "B", "Pd", "Pd", "B", "Pd", "Pd", "Pd", "Pd", "B", "Pd", "Pd", "B", "Pd", "Pd", "Pd", "Pd", "B", "Pd", "Pd"], "cartesian_positions_angstrom": [[-2.089, 2.799, -16.363], [-7.062, 3.411, -15.934], [-4.155, 3.232, -15.86], [-5.477, 0.706, -15.794], [-2.567, 0.772, -15.763], [-7.532, 0.42, -15.28], [-9.22, 1.848, -15.057], [-3.908, 4.777, -14.5], [-1.989, 3.622, -14.199], [-8.794, 4.467, -13.837], [-5.593, 3.96, -13.525], [-7.002, 1.488, -13.519], [-4.288, 1.405, -13.406], [-1.541, 1.096, -13.216], [-0.253, 2.783, -12.826], [-2.927, 2.699, -12.586], [-0.032, 3.166, -11.425], [-0.033, 5.125, -11.406], [-6.282, 3.254, -11.391], [-6.297, 5.135, -11.392], [-3.15, 0.091, -11.367], [-3.114, 3.264, -11.293], [-7.825, 2.542, -10.543], [-7.895, 0.588, -10.468], [-4.776, 2.559, -10.471], [-4.727, 0.607, -10.411], [-1.573, 0.571, -10.358], [-1.547, 2.511, -10.367], [-7.876, 3.201, -8.686], [-7.87, 5.099, -8.649], [-4.715, 3.211, -8.634], [-4.725, 5.104, -8.615], [-1.566, 3.203, -8.593], [-1.574, 5.09, -8.57], [-6.305, 0.582, -7.724], [-9.426, 0.576, -7.704], [-3.154, 0.578, -7.697], [-6.303, 2.549, -7.743], [-9.412, 2.535, -7.716], [-3.161, 2.537, -7.71], [-6.294, 0.01, -5.907], [-6.294, 3.209, -5.917], [-3.148, 0.006, -5.889], [-3.146, 3.21, -5.9], [-9.431, 0.006, -5.894], [-9.433, 3.209, -5.904], [-7.864, 2.55, -4.994], [-7.864, 0.584, -4.994], [-4.718, 2.55, -4.994], [-4.718, 0.584, -4.994], [-1.573, 2.55, -4.994], [-1.573, 0.584, -4.994], [-4.718, 0.012, -3.178], [-4.718, 3.217, -3.178], [-1.573, 0.012, -3.178], [-1.573, 3.217, -3.178], [-7.864, 0.012, -3.178], [-7.864, 3.217, -3.178], [-6.291, 2.55, -2.27], [-6.291, 0.584, -2.27], [-3.145, 2.55, -2.27], [-3.145, 0.584, -2.27], [-9.436, 2.55, -2.27], [-9.436, 0.584, -2.27], [-3.145, 0.012, -0.454], [-3.145, 3.217, -0.454], [-9.436, 0.012, -0.454], [-9.436, 3.217, -0.454], [-6.291, 0.012, -0.454], [-6.291, 3.217, -0.454], [-4.718, 2.55, 0.454], [-4.718, 0.584, 0.454], [-1.573, 2.55, 0.454], [-1.573, 0.584, 0.454], [-7.864, 2.55, 0.454], [-7.864, 0.584, 0.454], [-1.573, 0.012, 2.27], [-1.573, 3.217, 2.27], [-7.864, 0.012, 2.27], [-7.864, 3.217, 2.27], [-4.718, 0.012, 2.27], [-4.718, 3.217, 2.27], [-3.145, 2.55, 3.178], [-3.145, 0.584, 3.178], [-9.436, 2.55, 3.178], [-9.436, 0.584, 3.178], [-6.291, 2.55, 3.178], [-6.291, 0.584, 3.178], [-9.436, 0.012, 4.994], [-9.436, 3.217, 4.994], [-6.291, 0.012, 4.994], [-6.291, 3.217, 4.994], [-3.145, 0.012, 4.994], [-3.145, 3.217, 4.994], [-1.569, 2.55, 5.906], [-1.567, 0.589, 5.888], [-7.862, 2.549, 5.907], [-7.863, 0.587, 5.889], [-4.722, 2.55, 5.91], [-4.723, 0.588, 5.892], [-7.86, 5.105, 7.702], [-1.56, 5.112, 7.706], [-4.724, 5.111, 7.714], [-7.852, 3.213, 7.721], [-1.55, 3.216, 7.722], [-4.729, 3.213, 7.728], [-3.138, 0.593, 8.558], [-3.137, 2.541, 8.607], [-9.412, 0.591, 8.607], [-6.313, 0.584, 8.615], [-9.414, 2.549, 8.645], [-6.296, 2.544, 8.663], [-3.13, 5.137, 10.394], [-0.019, 5.123, 10.421], [-6.277, 5.108, 10.432], [-3.124, 3.258, 10.406], [-9.379, 3.244, 10.462], [-6.303, 3.223, 10.497], [-4.713, 0.672, 11.1], [-1.564, 0.669, 11.149], [-1.554, 2.573, 11.343], [-4.681, 2.566, 11.344], [-7.871, 0.627, 11.397], [-7.854, 2.673, 11.58], [-7.92, 0.111, 12.712], [-4.694, 0.526, 13.215], [-1.779, 0.634, 13.306], [-3.13, 3.195, 13.359], [-0.236, 3.169, 13.521], [-6.879, 3.758, 13.76], [-5.001, 2.42, 13.948], [-8.747, 0.638, 14.528], [-1.253, 1.926, 14.915], [-6.237, 1.434, 15.324], [-4.728, 3.894, 15.472], [-3.296, 1.312, 15.496], [-1.782, 4.0, 15.648], [-6.694, 4.502, 16.002], [-8.481, 3.19, 16.053], [-1.019, 1.351, 16.914], [-2.893, 5.07, 17.166], [-7.869, 0.46, 17.431], [-6.274, 3.1, 17.636], [-4.951, 0.575, 17.651], [-3.372, 3.043, 17.814], [-8.372, 2.49, 18.048], [-0.722, 3.901, 18.258], [-2.699, 0.655, 19.153], [-4.615, 1.994, 19.256], [-9.488, 1.423, 19.585], [-7.92, 3.827, 19.717], [-6.608, 1.294, 19.782], [-4.946, 4.026, 19.973], [-0.45, 4.498, 20.344], [-2.306, 3.246, 20.464], [-4.366, 1.419, 21.299]]}}], "notes_on_the_results": {"notes": ["the search could add or remove atoms at the chemical potentials given, as if from a reservoir, and the interface energy includes what that gained; had the two crystals been their only source, with pure elements left over or the alloy's proportions shifted, the same cells would give 1.86 J/m², or less if those elements reacted in turn"]}, "run_times": ["structure search with the learned potential PET-MAD (156 atoms): 780 s on 16 vCPUs (AMD EPYC).", "r²SCAN relaxation in our DFT code (156 atoms): 368 s on 16 vCPUs (AMD EPYC).", "r²SCAN single point in our DFT code (156 atoms): 700 s on 16 vCPUs (AMD EPYC)."]}